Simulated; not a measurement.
{"molecule": "MgCp(SiH3)", "what": "The cross section and rate for the ionisation of (cyclopentadienyl)(silyl)magnesium by electrons, with its polarisability, in the gas", "formula": "C5H8MgSi", "ligands": {"Cp": "cyclopentadienyl", "SiH3": "silyl"}, "about": "Each species is calculated as one molecule in vacuum, in its lowest form found. Molecules are chosen to fill series, and some have never been made.", "series": ["The ions of Mg(SiH3)X, in the gas", "The ions of MgCpX, in the gas", "The ions of MgCp₂₋ₙ(SiH3)ₙ, in the gas"], "method": {"structure": "The lowest form found of the neutral, a singlet, from starts that the learned potential OrbMol-v2 proposed. It was relaxed in ωB97X-D3(BJ), in PySCF.", "cross_section": "The binary-encounter-Bethe (BEB) model of Kim and Rudd (Phys. Rev. A 50, 3954), a formula with no fitted constant, on the binding and kinetic energies of Hartree–Fock orbitals from PySCF 2.15.1. Those are in def2-TZVP. The level with the largest share (96%) of the orbital that ωB97X-D3(BJ)'s ion lacks is moved to ωB97M-V's vertical ionisation energy, as is any that lies above that, and the others keep Hartree–Fock's energies, which are often too deep. The rates depend strongly on those levels, so they're rougher than the peak. It's the total over all the ions that a collision gives, but leaves out excitation followed by autoionisation. Orbitals of like energies are listed together. Atoms beyond Ne have that basis uncontracted, and SBKJC core potentials, after Huo and Kim (Chem. Phys. Lett. 319, 576). Ionisation from those cores is left out.", "on_G₀W₀'s_levels": "The same sum, on ωB97X-D3(BJ)'s orbitals in that basis, with their binding energies from PySCF's G₀W₀ (density-fitted, by analytic continuation), and with no level moved. Each estimates a band of the photoelectron spectrum, without spin–orbit coupling, though beyond about 20 eV a real band often breaks up into satellites. Levels that DFT puts deeper than 40 eV only keep DFT's energies, and are marked so. A level's make-up is Löwdin's, in the free atoms' orbitals.", "dipole_and_polarisability": "ωB97M-V without its VV10 term, in PySCF, with all electrons in x2c-TZVPPall and diffuse functions. The polarisability is the electronic part alone, from the dipole in small static fields."}, "checks_against_measurements": ["On 13 measured peak cross sections of main-group molecules (etchants, CO2 and halides of Si, Ga, Ge and Sn), BEB on Hartree–Fock's levels is off by a mean of 1.54 Å² (20.6%), and it misses the limits that were set beforehand (20% in values, 50% in their differences, and 85% of those with the right sign). Its mean signed error is -9.8%, and its largest is 3.71 Å². Its differences between related molecules are 38% off, and 10 of the 11 that are clearly not zero have the right sign. On those 13, BEB on G₀W₀'s levels is off by 22.7%, and misses the limits too. On 7 more (alcohols, oxides of nitrogen and C2H2), which are too few to judge, the two are off by 12.5% and 20.6%, or 16.1% and 19.5% with a rough value for SiMe4.", "The rates, and the cross sections away from the peak, aren't checked.", "On 240 measured photoelectron bands up to 20 eV, of 50 small closed-shell molecules with no metal (matched in order), G₀W₀ is off by a mean of 0.24 eV (1.6%) and at most 1.0 eV, which passes the limit of 3% that was set beforehand. On 58 measured first bands of closed shells, many with heavy atoms, G₀W₀ is off by a mean of 0.15 eV (1.3%) and at most 0.5 eV, which passes the limit of 3% that was set beforehand. Radicals' aren't checked.", "On 16 measured polarisabilities (of hydrides, halides, three metallocenes and OsO4), ωB97M-V is off by a mean of 0.31 Å³ (3.6%), which passes the limit of 6% that was set beforehand, as do its trends. It had no case like this one, so this counts as unchecked."], "vertical_ionisation_energy_eV": {"ωB97M-V": 9.03, "PBE0-D3(BJ)": 8.64, "r²SCAN-D4": 8.49, "B2GP-PLYP-D3(BJ)": 8.84, "CCSD(T)": 8.95}, "Hartree–Fock_orbitals_[binding_eV,kinetic_eV,electrons]": [[9.1, 10.6, 2, "moved to the ionisation energy"], [9.1, 27.2, 4], [12.2, 14.1, 4], [14.5, 36.6, 4], [15.1, 22.3, 2], [15.2, 34.2, 4], [18.5, 8.4, 2], [19.4, 25.8, 2], [20.3, 35.5, 4], [26.4, 41.0, 4], [32.1, 37.4, 2], [305.9, 435.9, 10]], "BEB_cross_section_Å²": {"10 eV": 0.604, "12 eV": 1.92, "15 eV": 4.24, "20 eV": 8.3, "30 eV": 13.8, "50 eV": 17.6, "70 eV": 17.9, "100 eV": 16.9, "200 eV": 12.9, "500 eV": 7.31, "1000 eV": 4.37}, "its_peak": {"eV": 64, "Å²": 18.0}, "BEB_rate_coefficient_for_Maxwellian_electrons_m³_per_s": {"kT = 2 eV": {"value": 9.2e-16, "with_the_methods'_highest_and_lowest_ionisation_energies": [9.2e-16, 1.1e-15]}, "kT = 3 eV": {"value": 6e-15, "with_the_methods'_highest_and_lowest_ionisation_energies": [6e-15, 6.7e-15]}, "kT = 5 eV": {"value": 3.3e-14, "with_the_methods'_highest_and_lowest_ionisation_energies": [3.3e-14, 3.5e-14]}, "kT = 10 eV": {"value": 1.5e-13, "with_the_methods'_highest_and_lowest_ionisation_energies": [1.5e-13, 1.5e-13]}}, "on_G₀W₀'s_levels": {"G₀W₀_levels_[binding_eV,kinetic_eV,electrons,make-up]": [[9.0, 10.8, 2, "64% Si 3p"], [9.1, 29.0, 4, "98% C 2p"], [11.8, 14.1, 4, "58% H 1s, 39% Si 3p"], [13.3, 37.1, 4, "78% C 2p"], [13.8, 23.2, 2, "91% C 2p"], [14.0, 35.1, 4, "70% C 2p, 27% H 1s"], [16.9, 8.3, 2, "53% Si 3s, 43% H 1s"], [17.7, 26.1, 2, "57% C 2p, 30% H 1s"], [18.2, 36.4, 4, "48% C 2p, 25% C 2s"], [22.7, 41.7, 4, "56% C 2s, 30% C 2p"], [27.2, 38.0, 2, "64% C 2s, 25% C 2p"], [279.9, 435.4, 10, "99% C 1s", "DFT's"]], "BEB_cross_section_Å²": {"10 eV": 0.592, "12 eV": 1.93, "15 eV": 4.72, "20 eV": 9.35, "30 eV": 15.4, "50 eV": 19.4, "70 eV": 19.6, "100 eV": 18.4, "200 eV": 13.9, "500 eV": 7.89, "1000 eV": 4.72}, "its_peak": {"eV": 62, "Å²": 19.7}, "BEB_rate_coefficient_for_Maxwellian_electrons_m³_per_s": {"kT = 2 eV": 9.6e-16, "kT = 3 eV": 6.5e-15, "kT = 5 eV": 3.6e-14, "kT = 10 eV": 1.6e-13}, "agreement": "Its first level, at 9.05 eV, is within 1% of ωB97M-V's vertical ionisation energy. Its peak is 10% above that on Hartree–Fock's levels, and its rate at kT = 3 eV is 8% above theirs."}, "in_ωB97M-V": {"dipole_moment_D": 2.13, "mean_polarisability_Å³": 16.8}, "atoms_in_ωB97X-D3(BJ)_Å": "Mg 0.000 0.000 0.000; C 1.971 0.275 -1.182; C 0.938 -0.022 -2.115; C -0.012 1.036 -2.070; C 0.432 1.986 -1.108; C 1.658 1.515 -0.559; H 2.861 -0.328 -0.999; H 0.897 -0.893 -2.771; H -0.909 1.119 -2.686; H -0.064 2.924 -0.857; H 2.265 2.029 0.188; Si -1.283 -1.233 1.810; H -2.324 -2.162 1.271; H -0.410 -2.080 2.681; H -2.012 -0.322 2.746", "run_times": ["ωB97X-D3(BJ) relaxations of a neutral species, with its vibrations, and its single points in four functionals and with spin–orbit coupling, and its ions at that structure, its Hartree–Fock orbitals and its dipole in small fields, in PySCF (15 atoms): 420 s on 8 vCPUs (Intel Xeon).", "ωB97X-D3(BJ) single points of a neutral and its cation, with the neutral's Hartree–Fock orbitals and G0W0 levels, in PySCF (15 atoms): 106 s on 4 vCPUs (AMD EPYC)."]}